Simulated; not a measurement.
{"formula": "Ca2Zn5Al", "space_group": "Cmcm", "property": "plasma frequency and Fermi velocity", "method": {"name": "r²SCAN", "program": "The DFT code and BoltzTraP2 26.3.1", "known_error": "In our tests on 28 metals, its plasma frequencies missed the measured ones by 13% in the median and were mostly too high, most of all in the magnets Fe and FeSn, at 1.7 and 2.6 times the measured."}, "notes": ["BoltzTraP2 interpolated the bands from 2100 irreducible k-points. The sums over the Fermi surface are at 300 K, without spin–orbit coupling. The plasma frequency is Drude's, unscreened. All electrons are taken to have one mean free path λ, which isn't calculated. Correlations that make electrons heavier are left out."], "structure": {"cell": {"a": 4.382, "b": 15.987, "c": 9.033}, "sites": [["Ca", "4a", 0, 0, 0], ["Ca", "4c", 0, 0.2039, 0.25], ["Zn", "4c", 0, 0.3992, 0.25], ["Zn", "8f", 0, 0.1843, 0.6095], ["Zn", "8f", 0, 0.3475, 0.518], ["Al", "4c", 0, 0.5598, 0.25]], "relaxed_in": "r²SCAN", "starting_structure": "a calculated one from the Alexandria database"}, "values": {"plasma_frequency_eV": 4.14, "rms_fermi_velocity_1e5_m_per_s": 5.12, "resistivity_times_mean_free_path_1e-16_ohm_m2": 16.0, "lowest_plasma_frequency_eV": 3.25, "highest_plasma_frequency_eV": 4.8, "resistivity_times_mean_free_path_along_best_axis_1e-16_ohm_m2": 12.5, "resistivity_times_mean_free_path_along_worst_axis_1e-16_ohm_m2": 24.3}, "ground_state": {"method": "r²SCAN", "program": "dft", "energy_above_hull_meV_per_atom": 52, "magnetic_order": "none"}, "notes_on_the_results": {"notes": ["The plasma frequency is 4.80 eV along a, 4.22 along c and 3.25 along b, with a root mean square of 4.14. On their own k-mesh, these sums have 0.50 states per eV and atom at the Fermi level.", "The resistivity times λ is 12.5 × 10⁻¹⁶ Ω m² along a, 15.2 along c and 24.3 along b, with a harmonic mean of 16.0."]}, "run_times": {"this_property": ["r²SCAN single point with band energies, 10 runs (16 atoms, 160 k-points): from 12 s (bands at 64 k-points) to 72 s (bands at 1,050 k-points) on 16 vCPUs (AMD EPYC), summing to 6.0 min.", "BoltzTraP2, band interpolation and Boltzmann transport, 5 runs (16 atoms): from 3 s (10 bands, 64 irreducible k-points) to 23 s (11 bands, 2,100 irreducible k-points) on 4 vCPUs (Intel Xeon), summing to 40 s.", "Together these used 99 vCPU-minutes."]}}